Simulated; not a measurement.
{"material": "amorphous In₀.₆Y₀.₄O₀.₉₁N₀.₃₉ on GaAs", "family": "amorphous insulators on silicon, germanium and other cubic channels", "design": {"channel": "GaAs", "host": "In", "guest": "Y", "share": 0.4, "nitrogen": 0.3}, "what": "one periodic stack of amorphous In₀.₆Y₀.₄O₀.₉₁N₀.₃₉ and GaAs(001), with two interfaces", "formula": "Ga48In37Y25As40N28O63", "method": "A stack is periodic, with two abrupt interfaces on GaAs(001), and has no native oxide, interlayer, hydrogen or fixed charge. Both of the channel's faces end in Ga. The insulator has just enough extra anions to take the electrons of the faces' cut bonds. The insulator was melted and quenched between the faces by the learned potential PET-MAD, with every mass set to 25 u, under restraints that keep the channel whole, its back bonds free of anions, the anions apart and the film unpolarised. Then r²SCAN relaxed it for up to about eight steps at one k-point, with the channel's inner planes held, and lined up the two sides by the potentials at their atoms. The insulator's edges are medians over 6 cells of the glass alone, which PET-MAD quenched and r²SCAN relaxed. They are from PBE0 with 1/ε∞ of exact exchange, in one snapshot of PET-MAD's zero-point and 300 K vibrations. The channel's edges are HSE06's at r²SCAN's lattice, with the valence edge raised as spin–orbit coupling raises r²SCAN's. The code is our DFT code, but for the channel's lattice and spin–orbit shift and the glass's ε∞, which are VASP's.", "check_against_measurements": {"summary": "This method failed its check, against internal photoemission from one group on 12 channels and photoemission from seven groups on silicon. Between channels, a change in the insulator's conduction edge over the channel's valence edge was 0.68 eV off (root mean square), where 0.5 was allowed and predicting no change gives 0.70. A change of insulator was 0.69 eV off for electrons, against 0.64, and 0.87 for holes, against 0.92. Without silica, both were about twice as far off as predicting no change. Against internal photoemission, the conduction edges of insulators other than silica lay 0.5 eV too low on silicon, on average, and 0.5 eV too high on germanium. Barriers for holes were 0.7 eV too high on average, and Al₂O₃'s and HfO₂'s on silicon 0.9 to 2.3 eV too high. Nine of the alloy channels weren't compared, SiGe among them. The channel's gap, which the barrier for electrons subtracts, is unchecked, as are the density, the permittivity and the bonds.", "properties": {}}, "caveats": ["The potential feels no long-range field, and it sets where the ions near the interface end up, and so the interface's dipole. Melting eight pairs again in r²SCAN moved their mean barriers by up to 0.7 eV, and the standard errors leave that out.", "A stack has a gap if r²SCAN gives it over 0.3 eV at its one k-point. The others are averaged in, and the mean is unsound if they are the majority.", "By our own rule, a cell is partly crystallised if its cations' strongest Bragg peak is over half a perfect crystal's. Glassy ones have 0.15 to 0.4 of it, and some lie between.", "The hybrid's gaps of these glasses can miss those of real films by about 2 eV either way. Silica's is 9.9 eV against a measured 8.9 (Afanas'ev and Stesmans, 2000)."], "this_stack": {"electron_barrier_ev": -0.957, "hole_barrier_ev": 1.959, "r2scan_gap_at_one_k_point_ev": 0.478}, "mean_of_all_stacks": {"electron_barrier_ev": -0.629, "hole_barrier_ev": 1.632, "percent_with_a_gap": 80.0}, "partly_crystallised": false, "strongest_bragg_peak_of_the_cations": 0.202, "mean_atom_of_the_channel_faces": {"bonds_to_insulator_anions": 2.0, "bonds_to_insulator_cations": 0.0, "bonds_along_the_face": 0.0, "share_with_under_four_bonds": 0.0}, "largest_force_left_ev_angstrom": 0.075, "quench_ps": 14.1, "structure_from_learned_potential": {"lattice_angstrom": [[11.336, 0.0, 0.0], [0.0, 11.336, 0.0], [0.0, 0.0, 34.677]], "sites_fractional": [["Ga", 0.0224, 0.9977, 0.4097], ["Ga", 0.2853, 0.2933, 0.4089], ["Ga", 0.0173, 0.5017, 0.3999], ["Ga", 0.2176, 0.7058, 0.4177], ["Ga", 0.515, 0.0343, 0.4154], ["Ga", 0.7514, 0.2632, 0.4096], ["Ga", 0.4953, 0.5051, 0.4155], ["Ga", 0.7985, 0.7648, 0.407], ["As", 0.144, 0.3778, 0.3632], ["As", 0.3806, 0.133, 0.3699], ["As", 0.1357, 0.8656, 0.3693], ["As", 0.3719, 0.6265, 0.3726], ["As", 0.6266, 0.3882, 0.3686], ["As", 0.8856, 0.1309, 0.3716], ["As", 0.6286, 0.877, 0.3759], ["As", 0.886, 0.6279, 0.362], ["Ga", 0.005, 0.2513, 0.3272], ["Ga", 0.2537, 0.0008, 0.3287], ["Ga", 0.0087, 0.7582, 0.325], ["Ga", 0.26, 0.5096, 0.3255], ["Ga", 0.5047, 0.2558, 0.3276], ["Ga", 0.7518, 0.0019, 0.3303], ["Ga", 0.5016, 0.7536, 0.3309], ["Ga", 0.7511, 0.5032, 0.3258], ["As", 0.125, 0.125, 0.2861], ["As", 0.375, 0.375, 0.2861], ["As", 0.125, 0.625, 0.2861], ["As", 0.375, 0.875, 0.2861], ["As", 0.625, 0.125, 0.2861], ["As", 0.875, 0.375, 0.2861], ["As", 0.625, 0.625, 0.2861], ["As", 0.875, 0.875, 0.2861], ["Ga", 0.0, 0.0, 0.2452], ["Ga", 0.25, 0.25, 0.2452], ["Ga", 0.0, 0.5, 0.2452], ["Ga", 0.25, 0.75, 0.2452], ["Ga", 0.5, 0.0, 0.2452], ["Ga", 0.75, 0.25, 0.2452], ["Ga", 0.5, 0.5, 0.2452], ["Ga", 0.75, 0.75, 0.2452], ["As", 0.125, 0.375, 0.2043], ["As", 0.375, 0.125, 0.2043], ["As", 0.125, 0.875, 0.2043], ["As", 0.375, 0.625, 0.2043], ["As", 0.625, 0.375, 0.2043], ["As", 0.875, 0.125, 0.2043], ["As", 0.625, 0.875, 0.2043], ["As", 0.875, 0.625, 0.2043], ["Ga", 0.0, 0.25, 0.1635], ["Ga", 0.25, 0.0, 0.1635], ["Ga", 0.0, 0.75, 0.1635], ["Ga", 0.25, 0.5, 0.1635], ["Ga", 0.5, 0.25, 0.1635], ["Ga", 0.75, 0.0, 0.1635], ["Ga", 0.5, 0.75, 0.1635], ["Ga", 0.75, 0.5, 0.1635], ["As", 0.125, 0.125, 0.1226], ["As", 0.375, 0.375, 0.1226], ["As", 0.125, 0.625, 0.1226], ["As", 0.375, 0.875, 0.1226], ["As", 0.625, 0.125, 0.1226], ["As", 0.875, 0.375, 0.1226], ["As", 0.625, 0.625, 0.1226], ["As", 0.875, 0.875, 0.1226], ["Ga", 0.9906, 0.0062, 0.0807], ["Ga", 0.2441, 0.2582, 0.0819], ["Ga", 0.0054, 0.5003, 0.0791], ["Ga", 0.2437, 0.7517, 0.0807], ["Ga", 0.4981, 0.0058, 0.0828], ["Ga", 0.7503, 0.2436, 0.0773], ["Ga", 0.5056, 0.4986, 0.0789], ["Ga", 0.7546, 0.7417, 0.0803], ["As", 0.132, 0.3781, 0.0361], ["As", 0.3708, 0.1339, 0.0431], ["As", 0.113, 0.8821, 0.04], ["As", 0.3712, 0.6284, 0.0392], ["As", 0.6313, 0.3724, 0.0343], ["As", 0.8725, 0.115, 0.033], ["As", 0.6231, 0.8776, 0.0439], ["As", 0.89, 0.6283, 0.0363], ["Ga", 0.0071, 0.2503, 0.9929], ["Ga", 0.2304, 0.0251, 0.0038], ["Ga", 0.9792, 0.794, 0.99], ["Ga", 0.2743, 0.4924, 0.9924], ["Ga", 0.4691, 0.2662, 0.9973], ["Ga", 0.7516, 0.9541, 0.9932], ["Ga", 0.4662, 0.7929, 0.0057], ["Ga", 0.807, 0.4665, 0.9973], ["O", 0.5489, 0.7962, 0.7335], ["N", 0.4773, 0.3408, 0.7944], ["Y", 0.9876, 0.8999, 0.8163], ["N", 0.7366, 0.5618, 0.5252], ["In", 0.3251, 0.5261, 0.5849], ["In", 0.5405, 0.2454, 0.8482], ["In", 0.7847, 0.0156, 0.4628], ["In", 0.8457, 0.4009, 0.6305], ["O", 0.0364, 0.6662, 0.5247], ["O", 0.5448, 0.5868, 0.8967], ["O", 0.9542, 0.4736, 0.6775], ["Y", 0.4309, 0.1774, 0.7603], ["O", 0.473, 0.6238, 0.5579], ["N", 0.836, 0.8348, 0.9652], ["O", 0.0904, 0.7249, 0.8251], ["In", 0.8258, 0.0571, 0.6462], ["O", 0.4687, 0.1615, 0.9527], ["In", 0.5303, 0.627, 0.8394], ["O", 0.792, 0.6649, 0.4489], ["Y", 0.4675, 0.9537, 0.9275], ["O", 0.8953, 0.2298, 0.6484], ["In", 0.4294, 0.8837, 0.7712], ["O", 0.4469, 0.1963, 0.6984], ["O", 0.6984, 0.5383, 0.7196], ["In", 0.5876, 0.5358, 0.6656], ["O", 0.8707, 0.3359, 0.7647], ["O", 0.6458, 0.0031, 0.9566], ["N", 0.6515, 0.5572, 0.7993], ["In", 0.0934, 0.0105, 0.9244], ["N", 0.6888, 0.9197, 0.6442], ["O", 0.2181, 0.4017, 0.6181], ["O", 0.6557, 0.1224, 0.431], ["O", 0.7087, 0.3383, 0.5836], ["O", 0.238, 0.5859, 0.9512], ["Y", 0.8233, 0.4823, 0.4705], ["O", 0.8623, 0.6749, 0.8851], ["Y", 0.9174, 0.1731, 0.8554], ["In", 0.7908, 0.152, 0.768], ["Y", 0.2807, 0.7752, 0.8397], ["O", 0.0843, 0.8312, 0.9464], ["N", 0.9726, 0.9842, 0.877], ["O", 0.0897, 0.2521, 0.8423], ["N", 0.7268, 0.2097, 0.8221], ["Y", 0.3847, 0.6935, 0.7024], ["In", 0.5416, 0.4688, 0.7538], ["Y", 0.3897, 0.7842, 0.6057], ["In", 0.5286, 0.9836, 0.5126], ["N", 0.4426, 0.4889, 0.7014], ["O", 0.3492, 0.5891, 0.8366], ["In", 0.9184, 0.9373, 0.7205], ["N", 0.3734, 0.3765, 0.967], ["Y", 0.5438, 0.2579, 0.4748], ["Y", 0.8151, 0.7371, 0.6441], ["In", 0.5833, 0.016, 0.6057], ["O", 0.8031, 0.7903, 0.7077], ["Y", 0.145, 0.8431, 0.6636], ["N", 0.7308, 0.5546, 0.6273], ["In", 0.3501, 0.0515, 0.6779], ["N", 0.9223, 0.6223, 0.7717], ["N", 0.1405, 0.1382, 0.9682], ["O", 0.2566, 0.2024, 0.7896], ["In", 0.2573, 0.7596, 0.9462], ["In", 0.1608, 0.0404, 0.7634], ["In", 0.8748, 0.4902, 0.7303], ["O", 0.0631, 0.8785, 0.7514], ["In", 0.2376, 0.1386, 0.8482], ["O", 0.2004, 0.9674, 0.819], ["N", 0.6876, 0.8866, 0.4994], ["O", 0.228, 0.774, 0.4653], ["O", 0.3378, 0.9061, 0.9794], ["N", 0.3586, 0.2987, 0.8756], ["In", 0.7484, 0.398, 0.8129], ["O", 0.8932, 0.8885, 0.4306], ["Y", 0.3722, 0.317, 0.6538], ["Y", 0.1158, 0.3427, 0.5607], ["In", 0.2581, 0.0879, 0.476], ["O", 0.3328, 0.8246, 0.8966], ["O", 0.6085, 0.1523, 0.5266], ["O", 0.9792, 0.2132, 0.5659], ["O", 0.1934, 0.257, 0.4513], ["O", 0.6773, 0.8475, 0.8888], ["N", 0.5273, 0.589, 0.461], ["In", 0.5288, 0.2711, 0.5726], ["Y", 0.637, 0.9446, 0.8365], ["O", 0.7646, 0.0478, 0.5819], ["O", 0.8565, 0.7535, 0.5822], ["O", 0.3438, 0.8692, 0.6671], ["N", 0.8819, 0.1523, 0.4892], ["Y", 0.1095, 0.5542, 0.646], ["O", 0.1605, 0.4646, 0.7796], ["Y", 0.6684, 0.6971, 0.931], ["In", 0.8928, 0.5867, 0.5551], ["In", 0.0616, 0.1601, 0.6693], ["O", 0.7089, 0.3378, 0.4564], ["Y", 0.6592, 0.1667, 0.9277], ["O", 0.7317, 0.5315, 0.9537], ["O", 0.1836, 0.6681, 0.697], ["O", 0.0912, 0.1787, 0.7287], ["In", 0.8117, 0.8959, 0.5476], ["O", 0.4154, 0.3648, 0.4336], ["O", 0.4917, 0.8098, 0.8254], ["Y", 0.0672, 0.296, 0.7793], ["O", 0.3246, 0.0077, 0.7375], ["O", 0.0101, 0.7262, 0.6383], ["Y", 0.1288, 0.6553, 0.7618], ["N", 0.4513, 0.148, 0.61], ["O", 0.4758, 0.4242, 0.6094], ["O", 0.9217, 0.3805, 0.4233], ["N", 0.4412, 0.0624, 0.4649], ["N", 0.2105, 0.1502, 0.5345], ["In", 0.2704, 0.0845, 0.589], ["O", 0.5277, 0.0324, 0.7874], ["O", 0.9609, 0.0896, 0.7934], ["O", 0.5616, 0.0773, 0.879], ["N", 0.7722, 0.0575, 0.717], ["O", 0.5173, 0.3769, 0.5242], ["O", 0.7925, 0.8637, 0.8025], ["In", 0.9354, 0.6088, 0.8349], ["O", 0.4924, 0.6893, 0.6488], ["In", 0.4613, 0.4331, 0.9148], ["N", 0.0878, 0.6053, 0.4355], ["O", 0.9948, 0.4093, 0.5025], ["N", 0.2291, 0.6704, 0.6063], ["O", 0.3072, 0.7457, 0.7666], ["In", 0.2948, 0.2244, 0.9342], ["O", 0.2666, 0.0609, 0.9018], ["Y", 0.7991, 0.2095, 0.5472], ["O", 0.4825, 0.9153, 0.566], ["N", 0.9901, 0.9036, 0.5319], ["In", 0.4193, 0.5265, 0.5044], ["In", 0.0105, 0.2571, 0.4605], ["In", 0.6504, 0.9189, 0.7036], ["N", 0.9042, 0.3598, 0.9695], ["O", 0.5125, 0.7757, 0.9557], ["O", 0.8887, 0.4329, 0.8512], ["In", 0.6263, 0.522, 0.5745], ["N", 0.992, 0.9806, 0.6651], ["N", 0.258, 0.4685, 0.5282], ["Y", 0.7417, 0.7105, 0.7642], ["Y", 0.0457, 0.815, 0.4757], ["In", 0.1355, 0.5423, 0.4906], ["O", 0.2085, 0.9097, 0.601], ["Y", 0.8213, 0.4122, 0.9135], ["In", 0.8664, 0.8547, 0.9046], ["N", 0.2312, 0.1599, 0.6461], ["O", 0.8297, 0.2179, 0.9064], ["Y", 0.3053, 0.4106, 0.8212], ["N", 0.0938, 0.0182, 0.458], ["Y", 0.0767, 0.7819, 0.5775], ["In", 0.0367, 0.0768, 0.5246], ["O", 0.6198, 0.3421, 0.8973], ["O", 0.9839, 0.4758, 0.5928], ["In", 0.6532, 0.6981, 0.489]]}, "structure_after_r2scan": {"lattice_angstrom": [[11.336, 0.0, 0.0], [0.0, 11.336, 0.0], [0.0, 0.0, 34.677]], "sites_fractional": [["Ga", 0.0095, 0.9853, 0.4069], ["Ga", 0.2814, 0.2891, 0.4103], ["Ga", 0.024, 0.5042, 0.4039], ["Ga", 0.2204, 0.7162, 0.4199], ["Ga", 0.5045, 0.0234, 0.4155], ["Ga", 0.7262, 0.2444, 0.409], ["Ga", 0.4889, 0.4998, 0.4169], ["Ga", 0.7919, 0.756, 0.4081], ["As", 0.1432, 0.3785, 0.3646], ["As", 0.3762, 0.1301, 0.3703], ["As", 0.1329, 0.8613, 0.3685], ["As", 0.3696, 0.6268, 0.3742], ["As", 0.62, 0.3854, 0.369], ["As", 0.88, 0.1309, 0.3717], ["As", 0.6246, 0.8712, 0.3764], ["As", 0.8862, 0.6217, 0.3641], ["Ga", 0.0047, 0.253, 0.3275], ["Ga", 0.2514, 0.9995, 0.3283], ["Ga", 0.0046, 0.7529, 0.325], ["Ga", 0.2593, 0.5097, 0.326], ["Ga", 0.5007, 0.2528, 0.3274], ["Ga", 0.7474, 0.9981, 0.3301], ["Ga", 0.4991, 0.7498, 0.3306], ["Ga", 0.7499, 0.5003, 0.3265], ["As", 0.125, 0.125, 0.2861], ["As", 0.375, 0.375, 0.2861], ["As", 0.125, 0.625, 0.2861], ["As", 0.375, 0.875, 0.2861], ["As", 0.625, 0.125, 0.2861], ["As", 0.875, 0.375, 0.2861], ["As", 0.625, 0.625, 0.2861], ["As", 0.875, 0.875, 0.2861], ["Ga", 0.0, 0.0, 0.2452], ["Ga", 0.25, 0.25, 0.2452], ["Ga", 0.0, 0.5, 0.2452], ["Ga", 0.25, 0.75, 0.2452], ["Ga", 0.5, 0.0, 0.2452], ["Ga", 0.75, 0.25, 0.2452], ["Ga", 0.5, 0.5, 0.2452], ["Ga", 0.75, 0.75, 0.2452], ["As", 0.125, 0.375, 0.2043], ["As", 0.375, 0.125, 0.2043], ["As", 0.125, 0.875, 0.2043], ["As", 0.375, 0.625, 0.2043], ["As", 0.625, 0.375, 0.2043], ["As", 0.875, 0.125, 0.2043], ["As", 0.625, 0.875, 0.2043], ["As", 0.875, 0.625, 0.2043], ["Ga", 0.0, 0.25, 0.1635], ["Ga", 0.25, 0.0, 0.1635], ["Ga", 0.0, 0.75, 0.1635], ["Ga", 0.25, 0.5, 0.1635], ["Ga", 0.5, 0.25, 0.1635], ["Ga", 0.75, 0.0, 0.1635], ["Ga", 0.5, 0.75, 0.1635], ["Ga", 0.75, 0.5, 0.1635], ["As", 0.125, 0.125, 0.1226], ["As", 0.375, 0.375, 0.1226], ["As", 0.125, 0.625, 0.1226], ["As", 0.375, 0.875, 0.1226], ["As", 0.625, 0.125, 0.1226], ["As", 0.875, 0.375, 0.1226], ["As", 0.625, 0.625, 0.1226], ["As", 0.875, 0.875, 0.1226], ["Ga", 0.9917, 0.0045, 0.0808], ["Ga", 0.2445, 0.2566, 0.0821], ["Ga", 0.0044, 0.4999, 0.0792], ["Ga", 0.2447, 0.7496, 0.0809], ["Ga", 0.4987, 0.0045, 0.0831], ["Ga", 0.7497, 0.2424, 0.0776], ["Ga", 0.5054, 0.4972, 0.0792], ["Ga", 0.7548, 0.7409, 0.0805], ["As", 0.1293, 0.3744, 0.0371], ["As", 0.3681, 0.1284, 0.0436], ["As", 0.1111, 0.8753, 0.0407], ["As", 0.3688, 0.6225, 0.0398], ["As", 0.6265, 0.3669, 0.0345], ["As", 0.8695, 0.111, 0.0338], ["As", 0.6204, 0.8737, 0.0448], ["As", 0.8855, 0.6244, 0.0361], ["Ga", 0.0046, 0.2449, 0.9948], ["Ga", 0.2273, 0.0183, 0.0046], ["Ga", 0.975, 0.787, 0.9906], ["Ga", 0.269, 0.4855, 0.9932], ["Ga", 0.4621, 0.2586, 0.9973], ["Ga", 0.7476, 0.9488, 0.9943], ["Ga", 0.4617, 0.789, 0.0073], ["Ga", 0.8013, 0.4579, 0.9987], ["O", 0.5324, 0.7882, 0.7349], ["N", 0.4628, 0.332, 0.7952], ["Y", 0.9731, 0.8924, 0.8175], ["N", 0.7263, 0.553, 0.5259], ["In", 0.3103, 0.5174, 0.5868], ["In", 0.5266, 0.2346, 0.8484], ["In", 0.7774, 0.007, 0.4641], ["In", 0.8302, 0.3919, 0.6319], ["O", 0.0351, 0.6664, 0.5252], ["O", 0.5301, 0.5782, 0.8974], ["O", 0.9393, 0.4648, 0.6796], ["Y", 0.4154, 0.1691, 0.7609], ["O", 0.4605, 0.6108, 0.5607], ["N", 0.8313, 0.8293, 0.9669], ["O", 0.0745, 0.7173, 0.8268], ["In", 0.8132, 0.0461, 0.6458], ["O", 0.4608, 0.1517, 0.9533], ["In", 0.512, 0.6182, 0.8401], ["O", 0.7867, 0.6547, 0.4501], ["Y", 0.4713, 0.9392, 0.9281], ["O", 0.8778, 0.2208, 0.651], ["In", 0.4121, 0.8761, 0.7721], ["O", 0.4322, 0.1892, 0.6993], ["O", 0.6801, 0.5246, 0.7209], ["In", 0.5688, 0.5257, 0.6662], ["O", 0.8546, 0.3274, 0.7663], ["O", 0.6438, 0.0, 0.9575], ["N", 0.6351, 0.5484, 0.8009], ["In", 0.0804, 0.0039, 0.9255], ["N", 0.6766, 0.9088, 0.6443], ["O", 0.2006, 0.3952, 0.6209], ["O", 0.6447, 0.1098, 0.4321], ["O", 0.694, 0.3265, 0.5858], ["O", 0.2265, 0.5815, 0.9534], ["Y", 0.8143, 0.4675, 0.4706], ["O", 0.844, 0.672, 0.886], ["Y", 0.905, 0.1657, 0.8563], ["In", 0.7757, 0.143, 0.7691], ["Y", 0.2656, 0.7664, 0.8414], ["O", 0.0809, 0.8266, 0.9481], ["N", 0.9574, 0.9772, 0.8783], ["O", 0.077, 0.2461, 0.8428], ["N", 0.7128, 0.2012, 0.8237], ["Y", 0.3675, 0.6853, 0.7035], ["In", 0.5261, 0.4603, 0.7548], ["Y", 0.3776, 0.7751, 0.6063], ["In", 0.5171, 0.971, 0.5123], ["N", 0.4238, 0.4806, 0.7029], ["O", 0.3315, 0.5787, 0.838], ["In", 0.9026, 0.9255, 0.7206], ["N", 0.3653, 0.3682, 0.9676], ["Y", 0.5319, 0.2478, 0.4761], ["Y", 0.8, 0.7246, 0.643], ["In", 0.5732, 0.0029, 0.6044], ["O", 0.7873, 0.7775, 0.7081], ["Y", 0.1324, 0.8364, 0.6635], ["N", 0.7135, 0.5437, 0.6289], ["In", 0.341, 0.0443, 0.6764], ["N", 0.9056, 0.6144, 0.7731], ["N", 0.1347, 0.1299, 0.9699], ["O", 0.241, 0.1938, 0.7898], ["In", 0.2527, 0.7543, 0.9477], ["In", 0.1471, 0.0302, 0.7632], ["In", 0.8576, 0.4818, 0.7316], ["O", 0.0454, 0.87, 0.7533], ["In", 0.2241, 0.1297, 0.8482], ["O", 0.1865, 0.958, 0.8191], ["N", 0.6788, 0.8773, 0.4997], ["O", 0.2221, 0.8061, 0.4641], ["O", 0.3367, 0.898, 0.9809], ["N", 0.3472, 0.2875, 0.8761], ["In", 0.7322, 0.3893, 0.8148], ["O", 0.8856, 0.8816, 0.4314], ["Y", 0.3539, 0.3131, 0.6563], ["Y", 0.0959, 0.3405, 0.5627], ["In", 0.2473, 0.0783, 0.4753], ["O", 0.3281, 0.8147, 0.8974], ["O", 0.5926, 0.1403, 0.5293], ["O", 0.9642, 0.2064, 0.5688], ["O", 0.1907, 0.2532, 0.4528], ["O", 0.6568, 0.8431, 0.8912], ["N", 0.5135, 0.5846, 0.463], ["In", 0.5134, 0.2598, 0.5752], ["Y", 0.6211, 0.9342, 0.8372], ["O", 0.7553, 0.0356, 0.5822], ["O", 0.8469, 0.7402, 0.5817], ["O", 0.3313, 0.8613, 0.6678], ["N", 0.8694, 0.1486, 0.4904], ["Y", 0.0921, 0.5474, 0.6476], ["O", 0.1446, 0.4559, 0.7804], ["Y", 0.6594, 0.6814, 0.9305], ["In", 0.8912, 0.5708, 0.5519], ["In", 0.047, 0.1529, 0.6697], ["O", 0.6969, 0.3262, 0.4558], ["Y", 0.6487, 0.1618, 0.9274], ["O", 0.7231, 0.5197, 0.9548], ["O", 0.1676, 0.6621, 0.6989], ["O", 0.0773, 0.1698, 0.7294], ["In", 0.8026, 0.8834, 0.5474], ["O", 0.4113, 0.3598, 0.4358], ["O", 0.4765, 0.8002, 0.8259], ["Y", 0.0509, 0.2868, 0.7795], ["O", 0.3108, 0.999, 0.737], ["O", 0.9955, 0.7203, 0.6397], ["Y", 0.1122, 0.647, 0.7629], ["N", 0.437, 0.1304, 0.6119], ["O", 0.4595, 0.4105, 0.612], ["O", 0.9418, 0.3832, 0.4311], ["N", 0.4309, 0.0537, 0.4654], ["N", 0.1988, 0.1413, 0.5346], ["In", 0.2552, 0.078, 0.5894], ["O", 0.5056, 0.0253, 0.7908], ["O", 0.9461, 0.0819, 0.7947], ["O", 0.5525, 0.0677, 0.88], ["N", 0.7544, 0.0427, 0.7194], ["O", 0.5081, 0.3661, 0.5264], ["O", 0.7775, 0.8523, 0.8045], ["In", 0.9183, 0.6038, 0.8359], ["O", 0.4783, 0.6823, 0.6507], ["In", 0.4508, 0.4222, 0.9148], ["N", 0.0949, 0.6118, 0.4388], ["O", 0.9726, 0.4269, 0.5134], ["N", 0.2157, 0.6629, 0.6087], ["O", 0.2909, 0.7371, 0.7686], ["In", 0.2868, 0.2125, 0.9346], ["O", 0.2483, 0.0531, 0.9013], ["Y", 0.7841, 0.2, 0.548], ["O", 0.4736, 0.9003, 0.5657], ["N", 0.9809, 0.9004, 0.5325], ["In", 0.4094, 0.5139, 0.506], ["In", 0.0052, 0.2189, 0.4515], ["In", 0.6358, 0.9039, 0.7031], ["N", 0.9039, 0.3563, 0.9713], ["O", 0.5128, 0.7668, 0.9579], ["O", 0.8739, 0.4284, 0.8521], ["In", 0.6178, 0.5111, 0.5744], ["N", 0.9794, 0.9732, 0.6662], ["N", 0.2472, 0.4582, 0.5306], ["Y", 0.725, 0.7012, 0.7654], ["Y", 0.0381, 0.8101, 0.4762], ["In", 0.1234, 0.5303, 0.4925], ["O", 0.1968, 0.9024, 0.6019], ["Y", 0.818, 0.4051, 0.9151], ["In", 0.848, 0.8524, 0.9063], ["N", 0.2169, 0.1524, 0.6469], ["O", 0.8216, 0.2129, 0.9079], ["Y", 0.2881, 0.4002, 0.8222], ["N", 0.0754, 0.0314, 0.4549], ["Y", 0.0633, 0.7757, 0.5781], ["In", 0.0225, 0.0756, 0.5263], ["O", 0.6095, 0.3356, 0.8968], ["O", 0.9697, 0.4712, 0.5966], ["In", 0.6455, 0.6882, 0.4891]]}, "definitions": "The barrier for holes is the channel's valence edge less the insulator's, and that for electrons is the insulator's conduction edge less the channel's. By our own rule, the glass's valence edge passes over one filled level for every 20 anions, which in oxides usually puts it 0.2 to 0.7 eV under the highest, and with nitrogen can put it further. Its conduction edge passes over up to as many empty levels that are spread over fewer than ten atoms.", "run_times": ["r²SCAN and HSE06 on the channel's crystal in our DFT code (8 atoms): 46 s on 16 vCPUs (Intel Xeon).", "melt, quench and vibrations of the glass with PET-MAD, 6 runs (115 atoms): 1,806 to 2,741 s each on 4 vCPUs (AMD EPYC).", "r²SCAN relaxation of the glass in our DFT code, 6 runs (115 atoms): 207 to 934 s each on 16 vCPUs (AMD EPYC, Intel Xeon).", "levels of the glass in our DFT code, once with HSE06 and twice with dielectric-dependent PBE0, 6 runs (115 atoms): 429 to 728 s each on 16 vCPUs (AMD EPYC, Intel Xeon).", "melt and quench of the insulator on the channel with PET-MAD, 10 runs (241 atoms): 912 to 1,546 s each on 16 vCPUs (AMD EPYC).", "r²SCAN relaxation of the stack in our DFT code, 10 runs (241 atoms): 264 to 825 s each on 16 vCPUs (AMD EPYC, Intel Xeon)."]}